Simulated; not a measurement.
{"formula": "ScNiRuP2", "space_group": "I-4m2", "property": "optical response and colour of a metal", "method": {"name": "r²SCAN", "program": "dft", "known_error": "In our tests on 21 metals, its reflectance near 633 nm missed the measured one by 4 percentage points in the median, but by 19 to 28 in copper, TiN and AuAl₂, and in an earlier test by 38 in VN."}, "notes": ["The spectrum is that of independent particles, without local fields or spin–orbit coupling. The free electrons' damping isn't calculated, but taken as 0.1 eV. The transitions between bands are smeared by 0.1 eV, and their lifetimes, which would smooth peaks and dips, are left out.", "A reflectance is a flat surface's at normal incidence, and the colour is that of its mirror reflection in daylight. They and ε are means over polarisations. The film is free-standing and has that mean ε, and the sunlight is AM1.5G. The sphere is far smaller than the wavelength, and a value for a range is a mean over photon energy.", "These are the figures of the magnetic order that is given, and can change much with that order. The plasma energy and colour can be far off if the moments are false.", "The lowest plasmon is taken as the first energy at which ε₁ rises through zero with an ε₂ under 2, or under 5 if that zero is sharp. The strongest peak of energy loss can lie far higher. Over 8 eV ε₁ often grazes zero, so the plasmon can be many eV wide, and another zero could have counted. Its energy hasn't been tested against measurement."], "caution": "The crystal's structure or ground state is in some doubt; see the notes after the results.", "structure": {"cell": {"a": 3.774, "c": 9.636}, "sites": [["Sc", "2a", 0, 0, 0], ["Ni", "2c", 0, 0.5, 0.25], ["Ru", "2d", 0, 0.5, 0.75], ["P", "4e", 0, 0, 0.3865]], "relaxed_in": "r²SCAN", "starting_structure": "a calculated one from the Open Quantum Materials Database"}, "values": {"unscreened_plasma_energy_of_free_electrons_eV": 3.74, "least_unscreened_plasma_energy_over_polarisations_eV": 2.83, "polarisation_of_plasmon_and_onset": "along c", "lowest_plasmon_eV": 19.12, "interband_onset_eV": null, "reflectance_percent": {"450 nm": 49, "550 nm": 48, "633 nm": 52, "650 nm": 53}, "permittivity_at_633_nm": {"ε1": 2.0, "ε2": 19}, "interband_ε2": {"0.5 eV": 48, "0.75 eV": 39, "1 eV": 37, "1.25 eV": 31, "1.5 eV": 23, "2 eV": 18, "3 eV": 12, "5 eV": 8.2}, "colour_CIELAB": {"L*": 76, "a*": 2, "b*": 0, "C*": 2}, "sunlight_absorbed_by_an_opaque_piece_percent": 44, "daylight_through_a_10_nm_film_percent": 26, "width_of_hyperbolic_range_eV": 0.0, "absorption_of_a_small_sphere_in_water_um2_per_um3": {"400 to 700 nm": 16, "700 to 1350 nm": 4.9}, "mean_interband_ε2_from_800_to_2500_nm": 35}, "ground_state": {"method": "r²SCAN", "program": "dft", "energy_above_hull_meV_per_atom": 90, "magnetic_order": "ferromagnetic", "kind_of_order_is_decided_in_this_method": false}, "notes_on_the_results": {"notes": ["The free electrons' plasma energy is 3.74 eV (2.8 across c and 5.1 along c). The plasmon is given for light polarised along c, where the crystal conducts best. That polarisation's ε₁ first rises through zero at 2.26 eV, but with an ε₂ of 12 that is too damped to count as a plasmon. The lowest zero that is sharp, or has little loss, is the plasmon at 19.12 eV.", "Up to 8 eV, the mean ε₂ of the transitions between bands has a local peak of 10 at 7.0 eV. For light polarised along c, the ε₂ of the transitions between bands is already over 1 at 0.3 eV, the lowest energy that is looked at, so no onset is given. A clear window, in which it stays under 1 just above the plasmon, is looked for only where the plasmon lies under 5 eV.", "At 633 nm, by axis, ε is 4.9 + 21i across c and −3.9 + 14i along c. Depending on the polarisation, it reflects 51% across c and 54% along c, a contrast of 3 points.", "The absorption of a small sphere of it in water has no strong, clear peak between 0.5 and 5 eV, but rises to 48 μm² per μm³ by 5 eV. The sphere's plasmon needs ε₁ near −3.5 and a small ε₂.", "From 0.43 eV to 2.25 eV, ε₁ is negative for one polarisation and positive for another, and that is the widest of several such stretches. But to count as hyperbolic it has to be larger in size than ε₂ in both, and no such range is 0.05 eV wide. Within that stretch it comes nearest at 0.80 eV, where ε is 17 + 34i across c and −28 + 56i along c.", "The remaining notes are on the crystal's structure and ground state.", "The magnetic order is undecided, since the lowest states are too close to rank with confidence. DFT often gives a metal weak moments that the real one lacks, so this one's may not be real."]}, "run_times": {"this_property": ["r²SCAN single point with independent-particle optics (5 atoms, 1,600 k-points, 800-point k-mesh for the optics, 67 bands, k·p interpolation between the k-points, spin-polarised): 77 s on 4 vCPUs (AMD EPYC)."]}}